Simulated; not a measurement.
{"title": "Ge dissolved in ZrSi₂", "series": ["Ge in silicides, between the sites", "Ge in silicides, on a metal's site", "Ge in silicides, on a non-metal's site", "Guests in ZrSi₂, between the sites", "Guests in ZrSi₂, on the Si site", "Guests in ZrSi₂, on the Zr site"], "method": "Plane-wave PAW DFT in our DFT code, in a neutral periodic cell of the ideal crystal, of fixed size, at 0 K, with no zero-point energy or spin–orbit coupling. The learned potential PET-MAD-S 1.6 proposed starting structures, and gives none of the values. r²SCAN relaxed them with quicker settings: a 2×2×2 k-mesh, a smearing of 0.2 eV, coarser grids, larger cores for a host's late metals, and plane waves that fade out around 390 eV. r²SCAN's energies are single points at those structures, on a 5×5×5 mesh (interpolated from a coarser one) with that cutoff at 390 eV and a search for lower electronic and magnetic states, and are extrapolated from a smearing of 0.1 eV to none. PBEsol, RPBE and optB86b-vdW gave single points on the coarse mesh, with spin only where r²SCAN has moments and with those structures stretched to each one's own lattice, and take r²SCAN's correction for the mesh.", "definitions": "A solution energy is that of putting one guest atom in the crystal, and is positive where that costs energy. The guest comes from diamond-cubic Ge. A removed host atom goes to a reservoir at either of two limits. Each is where the host meets that pure element (hexagonal close-packed Zr; diamond-cubic Si) or, if that comes first, where the other element's vacancies cost nothing. Each method has its own limits, which are named as in r²SCAN. These are outer bounds, which ignore antisites, the host's other compounds and any that the guest would form. A relaxation volume is by how much the defect would swell the crystal at a fixed shape (which the bulk modulus also assumes), from the cell's pressure. The strain energy is roughly what that swelling would take off the solution energy, and hasn't been taken off. A route's highest saddle includes the making of any vacancy, and so is its activation energy in equilibrium, along its easiest direction. Routes and sites that aren't listed aren't compared, and may be lower.", "known_errors": "These solution energies haven't been checked against measurements. Interstitials' barriers in compounds haven't been checked against measurements. In compounds, activation energies were on average 51% off the measured ones, and 9 of 10 were too high. That misses our mark for the values. In tests, a final mesh 1.6 times as dense moved 9 solution energies by 0.03 eV on average (0.9% of their size, and 0.06 eV at most). Cells of twice the size moved 15 solution energies by 0.05 eV on average (1.4% of their size, and 0.19 eV at most). VASP in our DFT code's place moved 9 solution energies by 0.01 eV on average (0.3% of their size, and 0.03 eV at most).", "host": {"name": "ZrSi₂", "structure": "ZrSi₂ type (C49)", "space_group": "Cmcm (63)", "r²SCAN lattice constants, Å": [3.688, 14.868, 3.666], "r²SCAN bulk modulus, GPa": 133, "supercell": "120 sites, at least 13.93 Å from their images", "formation energy, eV per atom": {"r²SCAN": -0.66, "PBEsol": -0.76, "RPBE": -0.63, "optB86b-vdW": -0.67}, "r²SCAN mean Bader charges, e": {"Zr": 1.44, "Si": -0.72}, "r²SCAN chemical potentials, in eV from the pure elements'": {"Zr-rich (where Si vacancies cost nothing)": {"Zr": -0.4, "Si": -0.79}, "Si-rich": {"Zr": -1.99, "Si": 0.0}}}, "sites": {"on the Zr site": {"solution energy, eV": {"against pure Zr": {"r²SCAN": 4.65, "PBEsol": 4.34, "RPBE": 4.14, "optB86b-vdW": 4.23}, "Zr-rich (where Si vacancies cost nothing)": {"r²SCAN": 4.24, "PBEsol": 4.34, "RPBE": 3.92, "optB86b-vdW": 4.23}, "Si-rich": {"r²SCAN": 2.66, "PBEsol": 2.06, "RPBE": 2.26, "optB86b-vdW": 2.22}}, "agreement": "r²SCAN, PBEsol, RPBE and optB86b-vdW put its value against pure Zr from 4.14 to 4.65 eV, a spread of 11% of r²SCAN's value.", "in r²SCAN": {"guest's nearest atoms' distances, Å": {"Si": [2.56, 2.56, 2.56, 2.6, 2.82, 2.82, 2.86, 2.86]}, "guest's Bader charge, e": 0.02, "guest's Bader volume, Å³": 16.6, "guest's moment, μB": 0.0, "relaxation volume, Å³": 4.7, "those distances in the perfect crystal, Å": {"Si": [2.72, 2.72, 2.72, 2.72, 2.82, 2.82, 2.82, 2.82, 2.98, 2.98]}, "guest's distance from the site, Å": 0.51, "largest move of a host atom, Å": 0.13, "strain energy of the fixed cell, eV": 0.0, "atoms around the guest (x y z from it, Å)": "Si 0.00 -1.73 1.88; Si -1.92 -1.70 -0.05; Si 1.92 -1.70 -0.05; Si 0.00 -1.71 -1.96; Si -1.77 1.34 1.74; Si 1.77 1.34 1.74; Si 1.76 1.33 -1.83; Si -1.76 1.33 -1.83; Si -1.83 2.87 -0.05; Si 1.83 2.87 -0.05"}}, "on the Si site": {"solution energy, eV": {"against pure Si": {"r²SCAN": 0.07, "PBEsol": 0.11, "RPBE": 0.12, "optB86b-vdW": 0.06}, "Zr-rich (where Si vacancies cost nothing)": {"r²SCAN": -0.72, "PBEsol": -1.02, "RPBE": -0.71, "optB86b-vdW": -0.94}, "Si-rich": {"r²SCAN": 0.07, "PBEsol": 0.11, "RPBE": 0.12, "optB86b-vdW": 0.06}}, "agreement": "r²SCAN, PBEsol, RPBE and optB86b-vdW put its value against pure Si from 0.06 to 0.12 eV, a spread of 86% of r²SCAN's value.", "in r²SCAN": {"guest's nearest atoms' distances, Å": {"Si": [2.64, 2.64, 2.64, 2.64], "Zr": [2.84, 2.84, 2.84, 2.84]}, "guest's Bader charge, e": -0.63, "guest's Bader volume, Å³": 18.9, "guest's moment, μB": 0.0, "relaxation volume, Å³": 2.2, "those distances in the perfect crystal, Å": {"Si": [2.6, 2.6, 2.6, 2.6], "Zr": [2.82, 2.82, 2.82, 2.82]}, "guest's distance from the site, Å": 0.0, "largest move of a host atom, Å": 0.04, "strain energy of the fixed cell, eV": 0.0, "atoms around the guest (x y z from it, Å)": "Si -1.87 -0.01 -1.86; Si -1.87 -0.01 1.86; Si 1.88 -0.02 -1.86; Si 1.88 -0.02 1.86; Zr -1.86 2.14 0.00; Zr 1.86 2.14 0.00; Zr 0.00 -2.16 -1.84; Zr 0.00 -2.16 1.84; Si 0.00 2.94 -1.83; Si 0.00 2.95 1.83; Si 1.84 -2.96 0.00; Si -1.84 -2.96 0.00", "each Wyckoff site's energy over the lowest, with the quicker settings, eV": [["4c", 0.09], ["4c", 0.0]]}}, "added, as an interstitial": {"solution energy, eV": {"r²SCAN": 3.28, "PBEsol": 3.13, "RPBE": 3.19, "optB86b-vdW": 3.24}, "agreement": "r²SCAN, PBEsol, RPBE and optB86b-vdW put it from 3.13 to 3.28 eV, a spread of 5% of r²SCAN's value.", "in r²SCAN": {"form": "The guest is on a site of Si, 0.05 Å from its centre. An atom of Si (4.2 Å from the guest) lies off the sites, 2.31 Å from an atom of Si.", "guest's nearest atoms' distances, Å": {"Si": [2.51, 2.62, 2.65, 2.66], "Zr": [2.81, 2.82, 2.86, 2.88]}, "guest's Bader charge, e": -0.63, "guest's Bader volume, Å³": 18.8, "guest's moment, μB": 0.0, "relaxation volume, Å³": 17.6, "atoms around the guest (x y z from it, Å)": "Si 1.94 0.04 -1.59; Si -1.86 -0.03 1.85; Si -1.89 -0.02 -1.86; Si 1.91 -0.02 1.85; Zr -1.83 2.13 -0.03; Zr 0.04 -2.16 1.81; Zr 0.06 -2.15 -1.89; Zr 1.90 2.17 0.01; Si 0.02 2.94 1.81; Si -1.80 -2.96 -0.04; Si 0.04 2.92 -1.87", "strain energy of the fixed cell, eV": 0.06}}}, "compared": {"Zr-rich (where Si vacancies cost nothing)": {"lowest of these sites": {"r²SCAN": "Si site", "PBEsol": "Si site", "RPBE": "Si site", "optB86b-vdW": "Si site"}, "each route's highest saddle over the guest on its lowest site, or in a pair with a vacancy where that lies lower, eV": {"as an interstitial": {"r²SCAN": 5.54, "PBEsol": 5.51, "RPBE": 5.26, "optB86b-vdW": 5.6}, "by Si vacancies": {"r²SCAN": 1.36, "PBEsol": 1.18, "RPBE": 1.14, "optB86b-vdW": 1.12}}, "such a pair's depth under the lowest site, with its vacancy paid for and with no clusters, eV": {"on Si sites": {"r²SCAN": 0.1, "PBEsol": 0.06, "RPBE": 0.07, "optB86b-vdW": 0.08}}, "lowest of these routes": {"r²SCAN": "by Si vacancies", "PBEsol": "by Si vacancies", "RPBE": "by Si vacancies", "optB86b-vdW": "by Si vacancies"}}, "Si-rich": {"lowest of these sites": {"r²SCAN": "Si site", "PBEsol": "Si site", "RPBE": "Si site", "optB86b-vdW": "Si site"}, "each route's highest saddle over the guest on its lowest site, eV": {"as an interstitial": {"r²SCAN": 4.65, "PBEsol": 4.31, "RPBE": 4.35, "optB86b-vdW": 4.52}, "by Si vacancies": {"r²SCAN": 2.04, "PBEsol": 2.26, "RPBE": 1.89, "optB86b-vdW": 2.05}}, "lowest of these routes": {"r²SCAN": "by Si vacancies", "PBEsol": "by Si vacancies", "RPBE": "by Si vacancies", "optB86b-vdW": "by Si vacancies"}}}, "run_times": ["r²SCAN relaxation of the perfect supercell, in our DFT code (120 atoms): 83 s on 16 vCPUs (AMD EPYC).", "r²SCAN single points at the full cutoff, on the fine mesh with a search for lower electronic states, and on the coarse mesh, in our DFT code, 9 runs (120 to 121 atoms): 25 to 34 s each on one H100.", "single points in PBEsol, RPBE, optB86b-vdW, in our DFT code, 4 runs (120 to 121 atoms): 9 to 27 s each on one H100.", "relaxations of a reference crystal or molecule in each functional, in our DFT code, 8 runs (2 to 8 atoms): 5 to 55 s each on 8 vCPUs (AMD EPYC).", "a search for single sites' forms with the learned potential PET-MAD-S 1.6, which only proposes structures, 2 runs (120 atoms): 116 to 194 s each on 4 vCPUs (AMD EPYC).", "r²SCAN relaxations of one site, in our DFT code, 2 runs (120 atoms): 104 to 159 s each on 8 vCPUs (AMD EPYC 9755).", "a search for forms and paths with the learned potential PET-MAD-S 1.6, which only proposes structures (121 atoms): 1,897 s on 8 vCPUs (AMD EPYC).", "a stretch of the search for the lowest path, which is many r²SCAN relaxations and elastic bands, in our DFT code (121 atoms): 421 s on one H100."]}